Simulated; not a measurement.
{"formula": "Ba2MnSbSe5", "space_group": "Cmc2_1", "property": "magnetic moments under pressure", "method": {"name": "r²SCAN+rVV10, from cells of slightly less and more volume with the shape and atoms relaxed, at 0 K", "program": "dft", "known_error": "In our tests of r²SCAN on three strongly magnetic metals, the net moment's fall with pressure was within 12% of the measured one in two of them, but three times too small in YFe₂, and in 29 crystals whose d ln m/d ln V was 1 or more, another meta-GGA found no magnetic order in half, and typically differed by a factor of two in the rest."}, "notes": ["The values leave out spin–orbit coupling.", "The remaining notes are on the crystal's structure and ground state.", "Without a U, r²SCAN+rVV10 can turn an insulating sulfide or selenide with moments into a metal, as r²SCAN did GaV₄S₈ in our tests, though most such metals had no gap in HSE06 either.", "r²SCAN+rVV10 can give a metal moments that are too large, or that the real one lacks, and can choose the wrong order."], "caution": "Some of these results are doubtful; see the notes after them.", "values": {"log_moment_slope_with_log_volume": -0.26, "hydrostatic_bulk_modulus_GPa": 37.3}, "structure": {"cell": {"a": 4.326, "b": 18.54, "c": 13.016}, "sites": [["Ba", "4a", 0, 0.1146, 0], ["Ba", "4a", 0, 0.1293, 0.3651], ["Mn", "4a", 0, 0.4487, 0.2653], ["Sb", "4a", 0, 0.2052, 0.662], ["Se", "4a", 0, 0.0259, 0.6822], ["Se", "4a", 0, 0.2902, 0.0201], ["Se", "4a", 0, 0.3168, 0.3154], ["Se", "4a", 0, 0.3451, 0.6808], ["Se", "4a", 0, 0.4928, 0.9304]], "relaxed_in": "r²SCAN+rVV10", "starting_structure": "a calculated one from the Alexandria database"}, "ground_state": {"method": "r²SCAN+rVV10", "program": "dft", "energy_above_hull_meV_per_atom": 52, "magnetic_order": "ferromagnetic"}, "notes_on_the_results": {"notes": ["With 2% less and more volume (steps of 0.02 in ln V), and the shape and atoms relaxed, in the same magnetic order, the pressure changes by +0.77 and −0.73 GPa, which is a bulk modulus of 37.3 GPa. Each 1% of volume changes a by 0.12%, b by 0.34% and c by 0.54%.", "The integral of the spin density's size, which is 0.54 μB per atom, changes by +0.73% when squeezed and by −0.31% when stretched, so d ln m/d ln V is −0.26. The net moment changes by +0.002 and −0.001 μB per formula unit.", "Its elastic constants didn't settle whether the structure is mechanically stable, and these results are for it with its symmetry kept."]}, "run_times": {"this_property": ["r²SCAN+rVV10 relaxation in a fixed cell, 8 runs (18 atoms, 180 k-points, spin-polarised): from 1.9 min to 6.6 min (both of those: 6 steps) on 16 vCPUs, summing to 33 min."]}}